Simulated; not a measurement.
{"formula": "Mn2FeSnO6", "space_group": "P1", "property": "electric field gradients and quadrupole couplings", "method": {"name": "r²SCAN+U (U = 1.7 eV on Mn and 2.5 eV on Fe)", "program": "dft", "known_error": "In our tests on 74 crystals, none a known magnet or with a U, 83 quadrupole couplings lay typically 10% from the measured ones, but small ones can be far off, and in four salts with nearly degenerate d orbitals Fe's Mössbauer splittings were mostly 1.6 to 3 times too large."}, "notes": ["The gradients are for atoms at rest. Vzz is the tensor's principal value of largest size. A coupling is the size of eQVzz/h, for the isotope's tabulated quadrupole moment Q (Stone, IAEA, INDC(NDS)-0833, 2021). A site's number counts its element's sites in the structure's order.", "Spin–orbit coupling is left out, which can move the gradients at and beside Sn. In our tests it moved some heavy elements' by next to nothing, and Bi's in Bi₂Se₃ by over half.", "The gradients are those of the magnetic state, whose order, uneven filling of the orbitals or slight distortion can give a site a gradient or an asymmetry that the structure's symmetry forbids. Where it makes a site's atoms differ, the largest is given. An NQR line leaves out the hyperfine field of that order, which would split it.", "The remaining notes are on the crystal's structure and ground state.", "In our tests on oxides, the gap in r²SCAN with a U missed measured ones by 0.5 eV on average, and was about as often too wide as too narrow.", "r²SCAN+U can choose the wrong magnetic order, or give one to a crystal that really has none."], "caution": "Some of these results are doubtful; see the notes after them.", "values": {"sites": {"Mn1": {"Vzz_1e21_V_per_m2": -2.63, "asymmetry": 0.81, "Vzz_axis": "towards a neighbouring O", "isotope": "55Mn", "quadrupole_coupling_size_MHz": 21.0, "highest_NQR_line_MHz": 5.72}, "Mn2": {"Vzz_1e21_V_per_m2": -3.63, "asymmetry": 0.43, "Vzz_axis": "towards a neighbouring O", "isotope": "55Mn", "quadrupole_coupling_size_MHz": 28.9, "highest_NQR_line_MHz": 8.4}, "Fe": {"Vzz_1e21_V_per_m2": 5.07, "asymmetry": 0.32}, "Sn": {"Vzz_1e21_V_per_m2": 4.28, "asymmetry": 0.13}, "O1": {"Vzz_1e21_V_per_m2": -4.83, "asymmetry": 0.3, "isotope": "17O", "quadrupole_coupling_size_MHz": 2.99, "highest_NQR_line_MHz": 0.881}, "O2": {"Vzz_1e21_V_per_m2": -6.69, "asymmetry": 0.84, "isotope": "17O", "quadrupole_coupling_size_MHz": 4.14, "highest_NQR_line_MHz": 1.12}, "O3": {"Vzz_1e21_V_per_m2": 4.83, "asymmetry": 0.78, "isotope": "17O", "quadrupole_coupling_size_MHz": 2.99, "highest_NQR_line_MHz": 0.821}, "O4": {"Vzz_1e21_V_per_m2": 6.6, "asymmetry": 0.4, "isotope": "17O", "quadrupole_coupling_size_MHz": 4.08, "highest_NQR_line_MHz": 1.19}, "O5": {"Vzz_1e21_V_per_m2": -6.33, "asymmetry": 0.95, "isotope": "17O", "quadrupole_coupling_size_MHz": 3.92, "highest_NQR_line_MHz": 1.04}, "O6": {"Vzz_1e21_V_per_m2": -4.13, "asymmetry": 0.38, "isotope": "17O", "quadrupole_coupling_size_MHz": 2.56, "highest_NQR_line_MHz": 0.746}}}, "structure": {"cell": {"a": 5.2, "b": 5.17, "c": 5.504, "alpha": 89.78, "beta": 117.76, "gamma": 118.32}, "sites": [["Mn", "1a", 0, 0, 0], ["Mn", "1a", -0.017, 0.4958, 0.4709], ["Fe", "1a", 0.5619, 0.7878, 0.3562], ["Sn", "1a", 0.569, 0.2875, 0.8526], ["O", "1a", 0.0875, 0.41, 0.1849], ["O", "1a", 0.0888, 0.2127, 0.6635], ["O", "1a", 0.4743, 0.0664, 0.1502], ["O", "1a", 0.4886, 0.9038, 0.6608], ["O", "1a", 0.7816, 0.5822, 0.6595], ["O", "1a", 0.7654, 0.6746, 0.1784]], "relaxed_in": "r²SCAN+U (U = 1.7 eV on Mn and 2.5 eV on Fe)", "starting_structure": "a calculated one from the Alexandria database"}, "ground_state": {"method": "r²SCAN+U", "program": "dft", "energy_above_hull_meV_per_atom": 73, "magnetic_order": "ferrimagnetic"}, "notes_on_the_results": {"notes": ["By Löwdin's projections, Mn1's d orbitals hold 5.20 electrons, and dxy + dx²−y² − (dxz + dyz)/2 − dz² is −0.01, with z along the axis of Vzz; Mn2's d orbitals hold 5.03 electrons, and dxy + dx²−y² − (dxz + dyz)/2 − dz² is −0.36, with z along the axis of Vzz. These counts move charge from anions to cations, so they compare only between sites with like neighbours, and to about 0.03 electron. A positive imbalance makes Vzz more positive, but uneven p orbitals, which aren't counted, often outweigh it.", "Where the asymmetry is near 1, Vzz's sign and axis say little.", "The remaining notes are on the crystal's structure and ground state.", "The electrons with a U may settle in several states, and this is the lowest that a search found in this cell."]}, "run_times": {"this_property": ["r²SCAN+U single point with electric field gradients (10 atoms, 392 k-points, spin-polarised): 55 s on 16 vCPUs (AMD EPYC).", "r²SCAN+U single point (10 atoms, 392 k-points, spin-polarised): 58 s on 16 vCPUs (AMD EPYC).", "Together these used 30 vCPU-minutes."]}}